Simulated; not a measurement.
{"formula": "La2NiRh", "space_group": "P2_1/m", "property": "plasma frequency and Fermi velocity", "method": {"name": "r²SCAN", "program": "The DFT code and BoltzTraP2 26.3.1", "known_error": "In our tests on 28 metals, its plasma frequencies missed the measured ones by 13% in the median and were mostly too high, most of all in the magnets Fe and FeSn, at 1.7 and 2.6 times the measured."}, "notes": ["BoltzTraP2 interpolated the bands from 786 irreducible k-points. The sums over the Fermi surface are at 300 K, without spin–orbit coupling. The plasma frequency is Drude's, unscreened. All electrons are taken to have one mean free path λ, which isn't calculated. Correlations that make electrons heavier are left out."], "caution": "The crystal's structure or ground state is in some doubt; see the notes after the results.", "structure": {"cell": {"a": 6, "b": 4.161, "c": 7.875, "beta": 109.17}, "sites": [["La", "2e", 0.23, 0.25, 0.4324], ["La", "2e", 0.2289, 0.25, 0.9331], ["Ni", "2e", 0.6573, 0.25, 0.7912], ["Rh", "2e", 0.6703, 0.25, 0.2889]], "relaxed_in": "r²SCAN", "starting_structure": "a calculated one from the Alexandria database"}, "values": {"plasma_frequency_eV": 4.22, "rms_fermi_velocity_1e5_m_per_s": 5.25, "resistivity_times_mean_free_path_1e-16_ohm_m2": 15.1, "lowest_plasma_frequency_eV": 3.36, "highest_plasma_frequency_eV": 4.65, "resistivity_times_mean_free_path_along_best_axis_1e-16_ohm_m2": 12.7, "resistivity_times_mean_free_path_along_worst_axis_1e-16_ohm_m2": 22.8}, "ground_state": {"method": "r²SCAN", "program": "dft", "energy_above_hull_meV_per_atom": 8, "magnetic_order": "none"}, "notes_on_the_results": {"notes": ["The plasma frequency is 4.65 eV along b, 4.52 along c and 3.36 normal to the bc plane, with a root mean square of 4.22. On their own k-mesh, these sums have 0.57 states per eV and atom at the Fermi level.", "The resistivity times λ is 12.7 × 10⁻¹⁶ Ω m² along b, 13.3 along c and 22.8 normal to the bc plane, with a harmonic mean of 15.1.", "The remaining notes are on the crystal's structure and ground state.", "Only estimates put some other structures of this formula higher, so one may still be lower. They rest partly on a stored DFT result in the DFT code's r²SCAN+rVV10, shifted by a fit to the scale of the DFT code's r²SCAN, and partly on a structure that a learned potential relaxed, and DFT didn't."]}, "run_times": {"this_property": ["r²SCAN single point with band energies, 5 runs (8 atoms, 240 k-points): from 14 s (bands at 300 k-points) to 27 s (bands at 320 k-points) on 16 vCPUs (AMD EPYC), summing to 1.7 min.", "BoltzTraP2, band interpolation and Boltzmann transport, 3 runs (8 atoms, 5 bands): from 4 s (118 irreducible k-points) to 7 s (786 irreducible k-points) on 4 vCPUs (AMD EPYC), summing to 15 s.", "Together these used 28 vCPU-minutes."]}}